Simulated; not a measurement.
{"formula": "Gd3YFe4O12", "space_group": "Pm", "property": "relaxed structure and formation energy", "method": {"name": "r²SCAN+U (U = 2.5 eV on Fe)", "program": "dft", "known_error": "On oxides and halides with a U in our tests, it missed measured formation enthalpies by 0.03 eV per atom and volumes by 1% on average. Its competing phases and elements may have used any of our builds. Put on one zero, their energies agreed within 0.13 meV per atom in nine of ten, but about one magnetic run in fifty ended in another state."}, "notes": ["A learned potential took the relaxation's first steps, and DFT finished it. No distortion of lower symmetry was looked for, except any that an order of spins or orbitals brings, so the crystal may be unstable against one.", "The hull is built from a list of measured and predicted phases of these elements, in the same method. Most of those were relaxed by a learned potential and then loosely by DFT, which in a few left the potential's cell as it was.", "The energies of the metals with a U, and of O₂, F₂ and Cl₂, each have a shift that is fitted to measured formation enthalpies.", "A label such as Gd1 counts that element's sites, in the structure's order.", "Our list of phases has no other structure of this formula, so none was compared.", "The relaxed crystal is itself among the listed phases, one from the Materials Project.", "In our tests on oxides, the gap in r²SCAN with a U missed measured ones by 0.5 eV on average, and was about as often too wide as too narrow.", "r²SCAN+U can choose the wrong magnetic order, or give one to a crystal that really has none."], "caution": "Some of these results are doubtful; see the notes after them.", "structure": {"cell": {"a": 5.332, "b": 7.671, "c": 5.615, "beta": 90.03}, "sites": [["Gd", "1a", 0, 0, 0], ["Gd", "1a", 0.4654, 0, 0.4983], ["Gd", "1b", 0.4998, 0.5, 0.6281], ["Y", "1b", 0.9647, 0.5, 0.1306], ["Fe", "2c", 0.4826, 0.2511, 0.0634], ["Fe", "2c", 0.9833, 0.2508, 0.5641], ["O", "1a", 0.5866, 0, 0.0972], ["O", "1a", 0.8786, 0, 0.599], ["O", "1b", 0.0876, 0.5, 0.5234], ["O", "1b", 0.3709, 0.5, 0.0278], ["O", "2c", 0.1794, 0.1962, 0.2621], ["O", "2c", 0.2883, 0.1965, 0.7608], ["O", "2c", 0.6809, 0.3057, 0.3633], ["O", "2c", 0.7891, 0.3072, 0.8676]], "relaxed_in": "r²SCAN+U (U = 2.5 eV on Fe)", "before_relaxation": {"source": "a calculated one from the Materials Project", "space_group": "Pm", "cell": {"a": 5.391, "b": 7.745, "c": 5.661, "beta": 90.01}, "sites": [["Gd", "1a", 0, 0, 0], ["Gd", "1a", 0.4662, 0, 0.499], ["Gd", "1b", 0.5004, 0.5, 0.6267], ["Y", "1b", 0.9668, 0.5, 0.1275], ["Fe", "2c", 0.4833, 0.2512, 0.0622], ["Fe", "2c", 0.9835, 0.2511, 0.5626], ["O", "1a", 0.5911, 0, 0.1022], ["O", "1a", 0.8742, 0, 0.6017], ["O", "1b", 0.0923, 0.5, 0.519], ["O", "1b", 0.3693, 0.5, 0.023], ["O", "2c", 0.1777, 0.1949, 0.2594], ["O", "2c", 0.2886, 0.1939, 0.7593], ["O", "2c", 0.6792, 0.3074, 0.3644], ["O", "2c", 0.7905, 0.308, 0.8678]]}}, "values": {"formation_energy_eV_per_atom": -2.828, "energy_above_hull_meV_per_atom": 1, "band_gap_eV": 2.68, "gap_is_direct": true, "least_direct_gap_eV": 2.68, "density_g_per_cm3": 7.06, "volume_Å3_per_atom": 11.48, "magnetic_order": "ferrimagnetic", "kind_of_order_is_decided_in_this_method": false, "net_moment_μB_per_formula_unit": 7.0, "dimensions_of_bonding": 3, "is_polar": true, "nearest_neighbours_Å": {"Fe–O": 2.0, "Y–O": 2.24, "Gd–O": 2.27}, "neighbours": {"Gd1, Gd2 and Gd3": "8 O at 2.27 to 2.72 Å [1 more O at 3.17 to 3.19 Å]", "Y": "8 O at 2.24 to 2.70 Å [1 more O at 3.22 Å]", "Fe1 and Fe2": "6 O at 2.00 to 2.04 Å [FeO₆ octahedron]", "O1 and O2": "2 Fe at 2.01 Å (146° apart) and 2 Gd at 2.27 to 2.34 Å", "O3 and O4": "2 Fe at 2.00 to 2.01 Å (144 to 145° apart), 1 Gd at 2.27 to 2.35 Å and 1 Y at 2.24 to 2.30 Å", "O5": "2 Fe at 2.01 and 2.04 Å (146° apart), 2 Gd at 2.31 and 2.52 Å and 1 Y at 2.70 Å", "O6": "2 Fe at 2.01 and 2.03 Å (146° apart) and 3 Gd (1 at 2.31, 1 at 2.54 and 1 at 2.69 Å)", "O7": "2 Fe at 2.01 and 2.03 Å (147° apart), 2 Gd at 2.32 and 2.72 Å and 1 Y at 2.49 Å", "O8": "2 Fe at 2.02 and 2.04 Å (145° apart), 1 Y at 2.29 Å and 2 Gd at 2.52 and 2.71 Å"}, "shortest_distances_of_other_pairs_Å": {"Y–Fe": 3.1, "Gd–Fe": 3.1, "Gd–Y": 3.74, "Gd–Gd": 3.74, "Fe–Fe": 3.82}, "lowest_mixture_of_other_formulas": [{"formula": "GdFeO3", "space_group": "Pnma", "share_of_atoms": 0.75, "formation_energy_eV_per_atom": -2.815, "structure_is_from": "the Materials Project"}, {"formula": "YFeO3", "space_group": "Pnma", "share_of_atoms": 0.25, "formation_energy_eV_per_atom": -2.871, "structure_is_from": "the Materials Project"}], "energy_above_that_mixture_meV_per_atom": 1}, "notes_on_the_results": {"notes": ["Through its 8 O, Gd1 shares faces with 2 Fe, edges with 2 Gd, 2 Y and 4 Fe, and corners with 6 Gd and 2 Fe. Through its 8 O, Gd2 shares faces with 2 Fe, edges with 4 Gd and 4 Fe, and corners with 2 Gd, 4 Y and 2 Fe. Through its 8 O, Gd3 shares faces with 2 Fe, edges with 2 Gd, 2 Y and 4 Fe, and corners with 4 Gd, 2 Y and 2 Fe. Through its 8 O, Y shares faces with 2 Fe, edges with 4 Gd and 4 Fe, and corners with 6 Gd and 2 Fe. Through its 6 O, Fe1 shares faces with 2 Gd, edges with 2 Gd and 2 Y, and corners with 2 Gd and 6 Fe (Fe–O–Fe 144 to 147°). Through its 6 O, Fe2 shares faces with 1 Gd and 1 Y, edges with 4 Gd, and corners with 1 Gd, 1 Y and 6 Fe (Fe–O–Fe 145 to 147°).", "The formation energy is relative to ferromagnetic hcp Gd, hcp Y (ferromagnetic in r²SCAN, unlike the real metal; the moments lower that metal by about 40 meV per Y atom), Fe's fitted energy and O₂'s fitted energy.", "The magnetic order is undecided, since the lowest states are too close to rank with confidence.", "Occupations of the d shells' natural orbitals, out of 1 for each spin, with U = 2.5 eV on Fe: Fe1, majority 1.00 × 3, 0.99 × 2 and minority 0.28, 0.27, 0.10, 0.09 × 2; Fe2, majority 1.00 × 3, 0.99 × 2 and minority 0.28, 0.27, 0.10, 0.09 × 2.", "The band gap is direct, at the zone-boundary point k = (0.5, 0.5, 0). Both edges of the gap belong to the majority spin. Here k is in the reciprocal axes of the conventional cell."]}, "run_times": {"relaxation_and_ground_state": ["The learned potential PET-OMat, first guess at the structure, which DFT may not use (20 atoms): 8 s on 4 vCPUs (AMD EPYC).", "r²SCAN+U single point, 22 runs (20 atoms, spin-polarised): from 42 s (36 k-points, light settings) to 2.1 min (36 k-points) on 4 vCPUs (Intel Xeon), summing to 21 min.", "r²SCAN+U single point, 48 runs (spin-polarised): from 8 s (20 atoms, 36 k-points, light settings) to 76 s (20 atoms, 180 k-points) on 16 vCPUs, summing to 19 min.", "r²SCAN+U relaxation, 4 runs (20 atoms, spin-polarised): from 17 s (36 k-points, 5 steps) to 4.7 min (180 k-points, 11 steps) on 16 vCPUs (Intel Xeon), summing to 6.2 min.", "r²SCAN+U search for the lowest filling of the orbitals (20 atoms, 12 k-points, spin-polarised, light settings): 3.0 min on 4 vCPUs (Intel Xeon).", "r²SCAN+U single point with band energies, 3 runs (20 atoms, 180 k-points, spin-polarised): from 43 s (bands at 46 k-points) to 2.9 min (bands at 157 k-points) on 16 vCPUs, summing to 5.1 min.", "Together these used 9.8 vCPU-hours."]}}